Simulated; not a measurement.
{"material": "amorphous Al₅₉B₃₆Si₅ oxide", "family": "silicate glasses and oxynitrides", "design": {"base": "Al", "second": "Si", "second_percent": 5, "third": "B", "third_percent": 36, "fourth": null, "fourth_percent": 0, "nitrogen": 0}, "nominal_atomic_percent": {"Al": 23.37, "B": 14.26, "O": 60.4, "Si": 1.98}, "method": "One cell of this glass, which learned potentials quenched from the melt and DFT then relaxed. One cell's values scatter about the glass's. Springs kept the hot anions from pairing. So fast a quench leaves more disorder than a real glass has, and the composition may really crystallise or unmix. VASP then calculated the cells in r²SCAN+rVV10 at one k-point, without spin. A cell counts as relaxed if no force is over 0.15 eV/Å. A learned potential proposes how the ions follow a strain or a field, and directions in which it slides are pinned. That can leave one cell's modulus a fifth too high. The moduli are Voigt's averages, an upper bound. Neighbours are counted within 1.32 times the cation's usual distance to its three nearest anions, and their means are over the cations. The mean bond length averages each kind of bond's median. The formation energy is from the elements' crystals and molecules, whose runs had their own cutoff and k-meshes, with no correction. The electrons' responses are plain r²SCAN's. The spectrum is of independent electrons on a finer mesh, with the empty bands raised by HSE06's shift. Tauc's line is fitted where α is 30,000 to 200,000 per cm, and no gap is given where it ends well below the cells' lowest transitions. The index is at 633 nm, from ε∞ in a finite field, with that spectrum's dispersion.", "check_against_measurements": {"summary": "Against measurements on dense films and bulk glasses of oxides and oxynitrides, this method's mean error, and its root-mean-square error in a change, were: density 1% low and 5% (45 cases); Young's modulus 18% low and 21% (29 cases); index 1% high and 3% (34 cases); dielectric constant κ 3% low and 37% (76 cases); Tauc gap 13% low and 23% (31 cases, and 1 with no value). Over amorphous materials of all sorts, they were 1% high and 2% for 50 bond lengths, and 1% high and 13% for 53 coordination numbers. No formation energy or thermal conductivity was compared.", "properties": {"density": {"bar": "met", "least_change_taken_as_resolved": "12%"}, "Young's modulus": {"bar": "missed, with an error in a change of 21% (23% among films), against a bar of 11% and 64% for predicting no change", "least_change_taken_as_resolved": "26%"}, "refractive index": {"bar": "missed, with an error in a change of 4.1% among films, against a bar of 3.5% and 19% for predicting no change", "least_change_taken_as_resolved": "7%"}, "dielectric constant κ": {"bar": "missed, with an error in a change of 37% (45% among films), against a bar of 15% and 90% for predicting no change", "least_change_taken_as_resolved": "57%"}, "Tauc gap": {"bar": "missed, with an error in a change of 23%, against a bar of 9% and 39% for predicting no change", "least_change_taken_as_resolved": "26%"}, "mean bond length": {"bar": "missed, with an error in a change of 2.7% among films, against a bar of 2% and 22% for predicting no change", "least_change_taken_as_resolved": "4%"}, "mean coordination number": {"bar": "missed, with an error in a change of 13% (15% among films), against a bar of 10% and 69% for predicting no change", "least_change_taken_as_resolved": "17%"}}}, "atoms_in_the_cell": {"Al": 24, "B": 14, "O": 61, "Si": 2}, "density_g_per_cm3": 2.649, "youngs_modulus_gpa": 100.65, "mean_coordination": 4.15, "mean_bond_length_angstrom": 1.696, "formation_energy_ev_per_atom": -2.952, "static_dielectric_constant": 5.803, "refractive_index": 1.581, "tauc_gap_ev": 6.611, "bulk_modulus_gpa": 67.833, "shear_modulus_gpa": 40.173, "electronic_dielectric_constant": 2.467, "hse06_gap_between_levels_at_gamma_ev": 6.099, "failures": [], "structure_from_the_learned_potential": {"cubic_cell_side_angstrom": 10.441, "positions_angstrom": {"Al": [[1.008, 8.522, 10.008], [7.233, 5.56, 8.348], [3.215, 6.968, 9.472], [4.798, 1.285, 3.851], [4.774, 1.404, 9.377], [7.404, 9.402, 0.449], [6.985, 2.657, 7.371], [4.383, 4.02, 8.766], [9.228, 0.686, 6.424], [0.805, 2.559, 6.084], [3.295, 4.11, 2.496], [3.085, 9.71, 3.468], [1.177, 0.748, 1.439], [2.307, 5.155, 7.62], [3.519, 7.077, 2.379], [3.489, 3.292, 5.716], [2.6, 7.881, 6.18], [6.176, 2.392, 1.752], [1.045, 8.05, 3.718], [7.484, 10.325, 3.678], [2.355, 0.231, 5.892], [1.38, 5.114, 4.735], [9.655, 8.786, 1.832], [0.01, 0.64, 3.922]], "B": [[4.089, 1.138, 1.533], [1.215, 6.576, 1.537], [5.649, 5.438, 3.598], [3.244, 9.582, 8.456], [2.527, 2.542, 0.18], [9.128, 7.527, 9.546], [5.251, 7.093, 7.276], [5.512, 7.387, 0.617], [0.202, 3.193, 10.093], [6.163, 3.427, 4.919], [9.828, 3.716, 3.893], [8.046, 0.144, 8.317], [6.058, 5.064, 0.338], [9.452, 3.448, 8.029]], "O": [[7.545, 1.025, 7.287], [4.478, 5.533, 2.876], [6.227, 6.502, 4.205], [4.375, 8.168, 3.565], [10.219, 4.964, 4.146], [2.842, 1.183, 0.84], [3.827, 0.273, 4.87], [2.311, 8.407, 2.488], [6.368, 6.355, 7.065], [3.45, 2.637, 9.509], [9.826, 3.573, 0.644], [4.665, 7.34, 8.444], [5.876, 8.648, 0.557], [6.471, 1.31, 3.284], [6.373, 6.319, 0.795], [0.538, 0.66, 5.803], [5.564, 2.609, 8.342], [5.223, 1.296, 0.634], [3.862, 4.371, 7.037], [10.196, 9.246, 3.499], [1.29, 4.336, 6.394], [8.747, 0.577, 4.713], [4.244, 10.418, 8.653], [9.731, 2.495, 7.067], [2.032, 9.1, 4.943], [2.233, 6.867, 7.557], [0.11, 2.648, 4.432], [0.474, 9.686, 0.767], [1.538, 6.934, 0.25], [2.659, 8.803, 9.454], [5.873, 4.956, 9.372], [7.743, 2.076, 1.048], [2.741, 4.032, 4.247], [8.799, 3.448, 3.04], [6.595, 9.135, 4.64], [5.896, 3.995, 1.077], [0.138, 7.159, 2.204], [1.693, 0.537, 3.161], [2.484, 2.002, 6.337], [2.663, 9.482, 7.206], [1.087, 2.144, 10.246], [10.066, 1.361, 2.143], [7.107, 3.432, 5.836], [8.134, 3.89, 8.151], [5.015, 2.624, 5.131], [4.625, 7.666, 6.057], [8.051, 9.692, 2.098], [4.313, 2.469, 2.52], [7.373, 10.405, 9.455], [4.134, 7.076, 0.668], [8.74, 8.192, 0.308], [10.262, 7.897, 8.954], [3.066, 5.179, 9.23], [0.042, 3.823, 8.853], [6.167, 4.183, 3.784], [8.352, 6.541, 9.09], [2.127, 5.83, 2.297], [4.267, 0.112, 2.443], [1.733, 6.797, 4.89], [9.242, 10.13, 7.882], [2.471, 3.583, 1.077]], "Si": [[9.074, 2.584, 1.708], [5.557, 7.931, 4.629]]}}, "structure_relaxed_by_dft": {"cubic_cell_side_angstrom": 10.47, "positions_angstrom": {"Al": [[1.008, 8.546, 10.042], [7.247, 5.571, 8.375], [3.224, 6.991, 9.499], [4.809, 1.295, 3.856], [4.778, 1.413, 9.399], [7.435, 9.428, 0.466], [7.007, 2.652, 7.399], [4.393, 4.028, 8.787], [9.262, 0.691, 6.439], [0.808, 2.569, 6.096], [3.308, 4.13, 2.511], [3.089, 9.74, 3.47], [1.173, 0.754, 1.441], [2.315, 5.176, 7.633], [3.534, 7.096, 2.379], [3.506, 3.296, 5.727], [2.606, 7.911, 6.19], [6.19, 2.391, 1.747], [1.053, 8.071, 3.73], [7.503, 10.365, 3.689], [2.362, 0.235, 5.901], [1.389, 5.133, 4.751], [9.682, 8.804, 1.849], [0.013, 0.646, 3.931]], "B": [[4.093, 1.141, 1.533], [1.226, 6.6, 1.542], [5.666, 5.461, 3.61], [3.251, 9.609, 8.476], [2.534, 2.556, 0.189], [9.147, 7.539, 9.583], [5.258, 7.116, 7.302], [5.53, 7.409, 0.617], [0.194, 3.206, 10.133], [6.188, 3.433, 4.933], [9.859, 3.72, 3.901], [8.104, 0.131, 8.352], [6.072, 5.067, 0.345], [9.479, 3.461, 8.05]], "O": [[7.591, 1.029, 7.326], [4.492, 5.551, 2.88], [6.239, 6.538, 4.21], [4.375, 8.191, 3.574], [10.263, 4.97, 4.139], [2.841, 1.198, 0.85], [3.827, 0.284, 4.869], [2.32, 8.426, 2.496], [6.361, 6.354, 7.095], [3.458, 2.649, 9.539], [9.84, 3.575, 0.654], [4.672, 7.386, 8.469], [5.909, 8.669, 0.568], [6.488, 1.318, 3.294], [6.377, 6.328, 0.795], [0.543, 0.661, 5.808], [5.573, 2.611, 8.359], [5.23, 1.307, 0.628], [3.862, 4.371, 7.058], [10.235, 9.273, 3.51], [1.292, 4.352, 6.41], [8.774, 0.573, 4.724], [4.248, 10.448, 8.694], [9.772, 2.502, 7.09], [2.045, 9.126, 4.949], [2.246, 6.889, 7.564], [0.114, 2.646, 4.445], [0.475, 9.71, 0.778], [1.546, 6.959, 0.25], [2.651, 8.821, 9.467], [5.886, 4.957, 9.398], [7.76, 2.068, 1.054], [2.755, 4.052, 4.266], [8.815, 3.444, 3.058], [6.596, 9.177, 4.639], [5.916, 3.999, 1.091], [0.149, 7.186, 2.213], [1.696, 0.535, 3.162], [2.487, 2.011, 6.342], [2.681, 9.514, 7.215], [1.084, 2.156, 10.292], [10.097, 1.372, 2.155], [7.131, 3.412, 5.855], [8.156, 3.902, 8.168], [5.028, 2.629, 5.14], [4.642, 7.695, 6.072], [8.08, 9.723, 2.114], [4.326, 2.481, 2.526], [7.436, 10.416, 9.495], [4.146, 7.103, 0.665], [8.767, 8.21, 0.327], [10.287, 7.911, 8.991], [3.081, 5.201, 9.244], [0.037, 3.828, 8.887], [6.184, 4.209, 3.811], [8.353, 6.566, 9.122], [2.142, 5.851, 2.301], [4.275, 0.117, 2.448], [1.744, 6.818, 4.902], [9.298, 10.152, 7.895], [2.494, 3.605, 1.084]], "Si": [[9.087, 2.585, 1.721], [5.564, 7.963, 4.638]]}}, "run_times": ["melt and quench on the learned potential PET-MAD-S 1.6 (with VASP's single points, to correct its pressure), 6 runs (101 atoms): 4,392 to 6,359 s each on 4 vCPUs (AMD EPYC, Intel Xeon).", "r²SCAN+rVV10 relaxation in VASP, 6 runs (101 atoms): 301 to 539 s each on 16 vCPUs (AMD EPYC).", "r²SCAN response to a field in VASP, 4 runs (101 atoms): 494 to 2,013 s each on 16 vCPUs (AMD EPYC, Intel Xeon).", "r²SCAN+rVV10 force constants in VASP, 4 runs (101 atoms): 477 to 729 s each on 16 vCPUs (AMD EPYC, Intel Xeon).", "r²SCAN+rVV10 elastic constants in VASP, 5 runs (101 atoms): 563 to 882 s each on 16 vCPUs (AMD EPYC, Intel Xeon).", "HSE06 levels in VASP, 4 runs (101 atoms): 76 to 131 s each on 16 vCPUs (AMD EPYC, Intel Xeon).", "r²SCAN optical spectrum in VASP, 4 runs (101 atoms): 408 to 486 s each on 16 vCPUs (AMD EPYC).", "r²SCAN+rVV10 elastic constants in VASP, with no result: 688 s on 16 vCPUs (Intel Xeon)."]}